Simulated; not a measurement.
{"material": "amorphous SiO₂/largely crystalline HfO₂ with an oxide layer of 75% Ga and 25% Sn", "family": "dipole layers between amorphous silica and largely crystalline hafnia", "design": {"dopant": "Ga", "codopant": "Sn", "share": 25}, "added_cations_1e14_per_cm2": {"Ga": 5.44, "Sn": 1.81}, "method": "Learned potentials made this structure. NEP89 quenched the two films, and PET-MAD relaxed them, and then, with every mass set to 25 u, melted the middle of the stack at 5000 K, held it at 3200 K for 4.5 ps, cooled it to 1400 K in 9 ps and then to 100 K, and relaxed it. r²SCAN at 500 eV (PAW, Γ point, dipole correction) then relaxed it for up to 12 steps, towards 0.12 eV/Å. Atoms tagged 0 stayed where the potentials put them, and those tagged 2 moved as one body. The undoped stacks' and crystalline oxides' values were calculated beforehand in the DFT code, with the same PAW files. A threshold shift is the vacuum step of a blank, which is the same stack with a layer of HfO₂, less this stack's.", "check_against_measurements": "This method missed its check: for six elements, differences between mean shifts were 0.32 V off, where 0.25 was allowed and predicting no change gives 0.44. That supports a large change's direction, and not its size. The other quantities are unchecked. No measured shift was compared for Ga. No measured shift was compared for Sn.", "limits": "There is no silicon channel, gate metal or fixed charge, and the layer was put at the interface by hand. The potentials have no explicit long-range electrostatics. PET-MAD's energies favour large dipoles more than r²SCAN's do, so it probably exaggerates differences between layers. The slab's free faces can set its gap. The melt's height is fixed by an assumed volume for each oxide, which the added thickness mostly repeats.", "note": "This is one small glass. Its step scatters from glass to glass by 0.6 to 1.2 V, depending on the layer, so only the mean of many is a prediction. A state's shares are as the DFT code divides it among the atoms, and another division would give other shares.", "zero_of_the_shifts": "The blank only adds HfO₂ to HfO₂, which should shift nothing, yet its vacuum step lies 0.26 ± 0.05 V from that of the stack with no layer, for an unknown cause. So the zero of these shifts is unsure by about that much, and those from the blank were mostly more negative than the measured ones.", "threshold_shift_of_all_cells_V": {"mean": 0.078, "standard_error": 0.067, "cells": 119, "mean_from_the_stack_with_no_layer": 0.344}, "r2SCAN": {"vacuum_step_hafnia_less_silica_eV": -1.085, "slab_gap_eV": 3.101, "highest_filled_state_shares": {"Si": 0.0, "O": 0.95, "Hf": 0.04, "Ga": 0.01, "Sn": 0.0}, "lowest_empty_state_shares": {"Si": 0.01, "O": 0.56, "Hf": 0.1, "Ga": 0.12, "Sn": 0.2}, "threshold_shift_V": -0.388, "largest_force_left_eV_per_angstrom": 0.071, "dopants": {"Ga": {"effective_coordination_number": 4.17, "oxygen_bond_angstrom": 1.894, "share_of_its_oxygens_on_Si": 0.05, "share_of_its_oxygens_on_Hf": 0.79}, "Sn": {"effective_coordination_number": 5.59, "oxygen_bond_angstrom": 2.09, "share_of_its_oxygens_on_Si": 0.09, "share_of_its_oxygens_on_Hf": 0.73}}, "Si_O_Si_bridges": 47, "oxygens_on_one_Si": 2, "O_O_bonds": 0}, "structure_from_the_learned_potentials": {"cell_angstrom": [10.5, 10.5, 29.0], "elements": "Si Si O O O O O Si O O Si O O O Si O O O Si O O Si Si O O O O Si O O O O Si O Si O Si O Si O O O O O Si O Si Si Si O O Si Si O O O O O O Si O O O O O Si O Si Si O Si O O O O Hf O Hf Hf Hf O O O O O O Hf Hf Hf O O O Hf Hf Hf O O O O O Hf O O O O Hf Hf O O Hf O Hf O O O Hf Hf O O O Hf Hf O O Hf O Hf Hf O Hf O Hf O O O O O O O O O O O O O Ga O Ga O Ga O O O O O Sn O O Ga O O O Ga Ga Sn", "tags": "000111010100000011001001000110110001111011011111100000000101101100010110222122122112112112122112112122221111222212121212121111222122111111112222111111111111111111111", "positions_angstrom": [[7.484, 8.54, 6.331], [7.099, 0.85, 6.319], [1.597, 6.34, 5.988], [5.266, 0.474, 12.134], [5.36, 4.328, 12.255], [8.548, 9.615, 12.265], [4.735, 9.194, 8.997], [2.002, 9.002, 11.802], [6.748, 2.186, 5.453], [10.037, 1.071, 11.44], [2.865, 2.581, 6.456], [6.34, 3.605, 7.563], [8.898, 7.745, 6.377], [1.711, 3.65, 6.019], [1.023, 4.974, 6.63], [5.766, 0.5, 7.219], [2.758, 5.02, 12.584], [8.133, 4.469, 12.008], [5.43, 6.338, 6.094], [4.28, 2.982, 5.816], [6.715, 2.44, 11.063], [6.027, 9.98, 8.469], [9.657, 0.68, 8.149], [0.122, 3.428, 11.344], [5.428, 6.012, 7.709], [2.886, 7.628, 7.945], [1.308, 4.886, 8.232], [3.781, 3.894, 12.013], [1.607, 6.223, 10.468], [9.919, 5.189, 6.438], [6.666, 0.185, 9.789], [3.967, 3.9, 16.32], [6.574, 5.019, 8.346], [10.076, 2.051, 8.944], [5.82, 3.424, 6.022], [1.832, 1.784, 10.235], [5.798, 1.139, 10.756], [3.509, 2.404, 12.628], [1.648, 6.118, 12.102], [6.456, 7.503, 5.664], [4.452, 1.451, 9.912], [9.691, 5.327, 10.071], [7.07, 8.876, 7.879], [2.099, 7.591, 12.656], [6.69, 4.035, 11.334], [6.5, 4.829, 9.935], [9.69, 4.728, 11.566], [3.895, 0.836, 12.963], [9.635, 10.042, 11.113], [3.097, 2.569, 8.055], [2.08, 8.963, 5.859], [1.762, 10.338, 6.69], [2.645, 7.499, 6.34], [8.332, 1.097, 7.339], [2.472, 10.2, 8.133], [7.482, 9.965, 5.519], [10.321, 6.966, 8.389], [2.714, 8.774, 10.384], [4.007, 6.961, 5.651], [0.543, 5.852, 9.315], [2.702, 10.26, 12.576], [2.395, 1.121, 5.935], [9.453, 10.091, 9.436], [3.519, 3.804, 10.405], [0.201, 0.15, 7.019], [9.241, 6.435, 7.268], [7.943, 5.784, 7.959], [0.26, 2.102, 10.444], [3.154, 8.936, 8.867], [0.438, 9.148, 11.471], [3.194, 2.412, 9.63], [5.884, 4.93, 5.366], [5.589, 4.202, 21.617], [5.591, 7.703, 21.61], [8.117, 0.709, 21.811], [0.082, 7.594, 19.484], [8.114, 7.707, 21.808], [4.333, 0.702, 23.194], [5.573, 0.799, 19.406], [9.582, 4.205, 23.206], [2.863, 7.7, 21.801], [4.306, 9.622, 19.619], [9.504, 0.431, 17.506], [0.342, 0.716, 21.613], [6.428, 2.23, 15.765], [9.536, 5.476, 19.263], [4.334, 4.201, 23.2], [0.722, 4.25, 19.418], [0.032, 0.957, 19.526], [5.622, 2.455, 23.574], [8.317, 7.965, 15.165], [0.338, 4.203, 21.623], [9.583, 7.706, 23.195], [5.983, 4.133, 16.26], [7.95, 4.173, 19.163], [3.183, 2.448, 23.629], [2.404, 6.578, 15.78], [5.97, 4.304, 18.193], [0.374, 9.457, 23.557], [6.888, 0.547, 17.738], [1.751, 9.453, 22.09], [0.34, 7.702, 21.612], [2.867, 0.706, 21.804], [3.184, 9.451, 23.615], [6.824, 5.734, 20.01], [8.118, 9.437, 18.327], [4.744, 4.428, 19.743], [1.407, 6.063, 20.01], [8.433, 5.961, 23.628], [9.586, 0.707, 23.198], [5.593, 0.713, 21.615], [1.747, 2.453, 22.103], [1.519, 9.28, 19.977], [5.622, 9.454, 23.562], [9.577, 2.754, 19.314], [6.999, 5.955, 22.1], [10.307, 7.578, 16.11], [8.114, 4.206, 21.82], [4.204, 6.251, 19.806], [3.184, 5.956, 23.626], [5.331, 7.819, 19.382], [7.001, 9.457, 22.098], [1.477, 2.415, 20.028], [7.579, 0.081, 15.201], [0.732, 0.557, 16.155], [2.869, 4.268, 18.569], [4.331, 7.7, 23.19], [1.746, 5.95, 22.102], [8.435, 9.456, 23.626], [2.665, 9.392, 18.339], [0.373, 5.958, 23.574], [6.998, 2.457, 22.105], [4.32, 0.612, 17.442], [6.862, 2.489, 19.979], [6.823, 9.485, 19.928], [4.234, 2.325, 19.335], [0.863, 4.218, 17.305], [2.296, 9.546, 16.219], [9.526, 9.548, 19.734], [6.214, 5.892, 15.531], [8.435, 2.455, 23.634], [5.622, 5.954, 23.566], [0.374, 2.452, 23.577], [2.863, 4.202, 21.817], [9.779, 2.224, 15.636], [2.535, 5.101, 16.838], [1.15, 7.905, 17.823], [6.674, 7.576, 15.934], [9.226, 7.809, 17.773], [9.852, 4.035, 16.237], [9.987, 5.747, 15.627], [5.21, 8.74, 15.447], [6.639, 8.041, 17.767], [4.203, 0.732, 14.516], [1.54, 0.723, 18.118], [3.111, 2.328, 17.593], [0.112, 5.68, 12.541], [2.007, 2.019, 15.967], [3.482, 8.076, 15.97], [10.358, 9.504, 15.003], [8.165, 3.788, 17.095], [3.947, 7.91, 17.787], [8.665, 9.489, 14.11], [8.172, 1.563, 16.385], [5.589, 0.296, 15.814]]}, "structure_after_r2SCAN": {"cell_angstrom": [10.5, 10.5, 29.0], "elements": "Si Si O O O O O Si O O Si O O O Si O O O Si O O Si Si O O O O Si O O O O Si O Si O Si O Si O O O O O Si O Si Si Si O O Si Si O O O O O O Si O O O O O Si O Si Si O Si O O O O Hf O Hf Hf Hf O O O O O O Hf Hf Hf O O O Hf Hf Hf O O O O O Hf O O O O Hf Hf O O Hf O Hf O O O Hf Hf O O O Hf Hf O O Hf O Hf Hf O Hf O Hf O O O O O O O O O O O O O Ga O Ga O Ga O O O O O Sn O O Ga O O O Ga Ga Sn", "tags": "000111010100000011001001000110110001111011011111100000000101101100010110222122122112112112122112112122221111222212121212121111222122111111112222111111111111111111111", "positions_angstrom": [[7.484, 8.54, 6.331], [7.099, 0.85, 6.319], [1.597, 6.34, 5.988], [5.134, 0.414, 12.062], [5.337, 4.314, 12.247], [8.362, 9.482, 11.922], [4.735, 9.194, 8.997], [1.894, 8.974, 11.718], [6.748, 2.186, 5.453], [10.077, 0.916, 11.374], [2.865, 2.581, 6.456], [6.34, 3.605, 7.563], [8.898, 7.745, 6.377], [1.711, 3.65, 6.019], [1.023, 4.974, 6.63], [5.766, 0.5, 7.219], [2.76, 5.045, 12.561], [8.108, 4.475, 12.003], [5.43, 6.338, 6.094], [4.28, 2.982, 5.816], [6.699, 2.407, 11.133], [6.027, 9.98, 8.469], [9.657, 0.68, 8.149], [0.019, 3.33, 11.414], [5.428, 6.012, 7.709], [2.886, 7.628, 7.945], [1.308, 4.886, 8.232], [3.76, 3.921, 11.962], [1.599, 6.228, 10.461], [9.919, 5.189, 6.438], [6.655, 0.202, 9.78], [3.665, 3.616, 15.747], [6.574, 5.019, 8.346], [10.076, 2.051, 8.944], [5.82, 3.424, 6.022], [1.828, 1.829, 10.237], [5.768, 1.133, 10.752], [3.451, 2.425, 12.523], [1.636, 6.123, 12.092], [6.456, 7.503, 5.664], [4.456, 1.508, 9.888], [9.718, 5.248, 10.05], [7.07, 8.876, 7.879], [2.061, 7.612, 12.644], [6.675, 4.015, 11.339], [6.496, 4.786, 9.929], [9.67, 4.691, 11.562], [3.72, 0.829, 12.803], [9.579, 9.934, 10.96], [3.097, 2.569, 8.055], [2.08, 8.963, 5.859], [1.762, 10.338, 6.69], [2.645, 7.499, 6.34], [8.332, 1.097, 7.339], [2.472, 10.2, 8.133], [7.482, 9.965, 5.519], [10.321, 6.966, 8.389], [2.697, 8.728, 10.363], [4.007, 6.961, 5.651], [0.542, 5.843, 9.31], [2.477, 10.333, 12.382], [2.395, 1.121, 5.935], [9.424, 10.034, 9.318], [3.506, 3.866, 10.355], [0.201, 0.15, 7.019], [9.241, 6.435, 7.268], [7.943, 5.784, 7.959], [0.244, 2.054, 10.458], [3.154, 8.936, 8.867], [0.334, 8.975, 11.339], [3.185, 2.452, 9.622], [5.884, 4.93, 5.366], [5.276, 3.96, 21.053], [5.278, 7.461, 21.046], [7.803, 0.467, 21.247], [-0.208, 7.369, 18.926], [7.8, 7.465, 21.244], [4.019, 0.46, 22.63], [5.236, 0.54, 18.898], [9.269, 3.963, 22.642], [2.549, 7.457, 21.237], [4.0, 9.327, 19.098], [9.182, 0.252, 16.991], [0.029, 0.473, 21.049], [6.199, 1.955, 15.198], [9.225, 5.211, 18.674], [4.021, 3.958, 22.636], [0.416, 4.014, 18.86], [-0.282, 0.716, 18.973], [5.309, 2.212, 23.01], [8.021, 7.627, 14.618], [0.025, 3.961, 21.059], [9.269, 7.464, 22.631], [5.659, 3.844, 15.673], [7.651, 3.908, 18.597], [2.87, 2.206, 23.065], [2.096, 6.315, 15.228], [5.686, 4.035, 17.598], [0.061, 9.215, 22.993], [6.536, 0.304, 17.248], [1.438, 9.211, 21.526], [0.027, 7.459, 21.048], [2.553, 0.464, 21.24], [2.87, 9.208, 23.051], [6.505, 5.482, 19.431], [7.819, 9.202, 17.774], [4.466, 4.178, 19.167], [1.095, 5.818, 19.447], [8.12, 5.719, 23.064], [9.273, 0.464, 22.634], [5.28, 0.471, 21.051], [1.434, 2.211, 21.539], [1.217, 9.019, 19.416], [5.309, 9.212, 22.998], [9.263, 2.508, 18.799], [6.685, 5.713, 21.536], [10.019, 7.274, 15.603], [7.801, 3.964, 21.256], [3.898, 5.995, 19.254], [2.871, 5.713, 23.062], [5.036, 7.543, 18.824], [6.688, 9.215, 21.534], [1.182, 2.169, 19.445], [7.344, -0.259, 14.865], [0.441, 0.313, 15.63], [2.6, 4.037, 18.002], [4.018, 7.458, 22.626], [1.433, 5.708, 21.538], [8.122, 9.214, 23.062], [2.39, 9.134, 17.789], [0.06, 5.715, 23.01], [6.685, 2.214, 21.541], [3.994, 0.344, 17.016], [6.534, 2.252, 19.426], [6.526, 9.23, 19.377], [3.921, 2.094, 18.82], [0.574, 3.968, 16.758], [2.034, 9.308, 15.674], [9.22, 9.313, 19.179], [5.884, 5.631, 15.026], [8.121, 2.213, 23.07], [5.309, 5.712, 23.002], [0.061, 2.21, 23.013], [2.55, 3.96, 21.253], [9.523, 1.949, 15.039], [2.244, 4.836, 16.274], [0.861, 7.642, 17.262], [6.366, 7.312, 15.39], [8.926, 7.565, 17.245], [9.587, 3.74, 15.677], [9.646, 5.456, 15.116], [4.924, 8.5, 14.904], [6.347, 7.806, 17.206], [3.916, 0.629, 14.349], [1.221, 0.437, 17.578], [2.808, 2.074, 17.073], [0.106, 5.667, 12.501], [1.696, 1.787, 15.464], [3.176, 7.828, 15.393], [10.083, 9.196, 14.562], [7.909, 3.43, 16.544], [3.657, 7.641, 17.211], [8.39, 9.209, 13.722], [7.916, 1.383, 15.864], [5.369, 0.008, 15.45]]}, "run_times": ["melt and quench of 2 cells with the learned potential PET-MAD, 64 runs (165 atoms): 4,170 to 7,216 s each on 4 vCPUs (AMD EPYC).", "r²SCAN relaxation, 128 runs (165 atoms): 129 to 1,462 s each on 16 vCPUs (AMD EPYC, Intel Xeon).", "HSE06 single point, 4 runs (165 atoms): 573 to 1,313 s each on 16 vCPUs (AMD EPYC, Intel Xeon)."]}